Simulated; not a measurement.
{"formula": "La4Ti9Si4O30", "space_group": "C2/m", "property": "Bader charges", "method": {"name": "r²SCAN+U (U = 1.4 eV on Ti), with Bader's analysis of the density", "program": "our DFT code", "known_error": "In our tests on over 100 crystals, our DFT code's and VASP's mean charges of an element differed by 0.01 e in the median, and by about 0.3 e at most, in perchlorates, where our DFT code's match a calculation with all the electrons."}, "notes": ["Sites are numbered by element in the order of the structure's list, and are given only where an element's atoms differ by 0.05 e or more.", "A Bader charge is not an oxidation state: in a salt it's usually smaller, and in an alloy it also counts how the atoms share the space.", "Our own script averages the atoms' charges, and gives any maximum of the density on a bond between two like atoms of a non-metal or metalloid to those atoms.", "Electrons between the atoms, as in an electride, count as an atom's unless the density has a maximum there.", "The remaining notes are on the crystal's structure and ground state.", "r²SCAN+U can choose the wrong magnetic order, or give one to a crystal that really has none.", "A U can give moments to a compound with one d electron that really has none, as it does the metal SrVO₃, and VO₂, whose ions really pair."], "caution": "The crystal's structure or ground state is in some doubt; see the notes after the results.", "values": {"mean_charges_e": {"La": 2.24, "Ti": 2.26, "Si": 3.33, "O": -1.42}, "charges_of_unlike_sites_e": {"Ti1": 2.13, "Ti2": 2.3, "Ti3": 2.31, "Ti4": 2.24, "O1": -1.24, "O2": -1.55, "O3": -1.23, "O4": -1.71, "O5": -1.29, "O6": -1.59, "O7": -1.29, "O8": -1.58, "O9": -1.31, "O10": -1.25, "O11": -1.56}, "mean_basin_volumes_Å3": {"La": 17.8, "Ti": 7.4, "Si": 2.7, "O": 13.5}}, "structure": {"cell": {"a": 13.598, "b": 5.757, "c": 14.246, "beta": 95.38}, "sites": [["La", "4i", 0.2003, 0, 0.1853], ["La", "4i", 0.4833, 0, 0.1895], ["Ti", "2a", 0, 0, 0], ["Ti", "4i", 0.0967, 0, 0.3831], ["Ti", "4i", 0.3686, 0, 0.6181], ["Ti", "8j", 0.1361, 0.2652, 0.6101], ["Si", "4i", 0.1513, 0, 0.821], ["Si", "4i", 0.3511, 0, 0.9645], ["O", "4i", 0.039, 0, 0.6185], ["O", "4i", 0.0549, 0, 0.878], ["O", "4i", 0.2338, 0, 0.616], ["O", "4i", 0.2506, 0, 0.8929], ["O", "4i", 0.2599, 0, 0.3674], ["O", "4i", 0.333, 0, 0.0734], ["O", "4i", 0.4625, 0, 0.3648], ["O", "8j", 0.0901, 0.2689, 0.0677], ["O", "8j", 0.1047, 0.2512, 0.2849], ["O", "8j", 0.1213, 0.2533, 0.4744], ["O", "8j", 0.1533, 0.2378, 0.7599]], "relaxed_in": "r²SCAN+U (U = 1.4 eV on Ti)", "starting_structure": "a calculated one from the Materials Project"}, "ground_state": {"method": "r²SCAN+U", "program": "our DFT code", "energy_above_hull_meV_per_atom": 0, "magnetic_order": "ferromagnetic", "kind_of_order_is_decided_in_this_method": false}, "notes_on_the_results": {"notes": ["The remaining notes are on the crystal's structure and ground state.", "The magnetic order is undecided, since the lowest states are too close to rank with confidence.", "The ground state's Fermi level lies about 1.3 eV above a gap of about 1.8 eV, with 4 electrons between them for every 47 atoms.", "The crystal comes out as a metal with its U, which suits insulators: a U favours moments, and an order of charges or orbitals that would open a gap can be missed."]}, "run_times": {"this_property": ["Our DFT code, r²SCAN+U single point with Bader charges (47 atoms, 192 k-points, spin-polarised): 6.0 min on 16 vCPUs (AMD EPYC)."]}}